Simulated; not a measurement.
{"formula": "Ta4SnB3", "space_group": "P6_3/mmc", "property": "optical response and colour of a metal", "method": {"name": "r²SCAN", "program": "dft", "known_error": "In our tests on 21 metals, its reflectance near 633 nm missed the measured one by 4 percentage points in the median, but by 19 to 28 in copper, TiN and AuAl₂, and in an earlier test by 38 in VN."}, "notes": ["The spectrum is that of independent particles, without local fields or spin–orbit coupling. The free electrons' damping isn't calculated, but taken as 0.1 eV. The transitions between bands are smeared by 0.1 eV, and their lifetimes, which would smooth peaks and dips, are left out.", "A reflectance is a flat surface's at normal incidence, and the colour is that of its mirror reflection in daylight. They and ε are means over polarisations. The film is free-standing and has that mean ε, and the sunlight is AM1.5G. The sphere is far smaller than the wavelength, and a value for a range is a mean over photon energy. The dip is the lowest clear local minimum from 390 to 750 nm, and its place is only rough.", "The lowest plasmon is taken as the first energy at which ε₁ rises through zero with an ε₂ under 2, or under 5 if that zero is sharp. The strongest peak of energy loss can lie far higher. Over 8 eV ε₁ often grazes zero, so the plasmon can be many eV wide, and another zero could have counted. Its energy hasn't been tested against measurement.", "The remaining notes are on the crystal's structure and ground state.", "r²SCAN puts grey tin, the reference for Sn, about 0.1 eV per atom too far below white tin, the metal (against the real difference in Mehl et al., arXiv:2010.07168). So a metal's formation energy can be about 0.1 eV too high for each Sn atom, as our fit to measured intermetallics also finds, with a wide scatter. That changes its energy above the hull only where elemental Sn is a competing phase."], "values": {"unscreened_plasma_energy_of_free_electrons_eV": 3.85, "least_unscreened_plasma_energy_over_polarisations_eV": 3.1, "polarisation_of_plasmon_and_onset": "across c", "lowest_plasmon_eV": 20.66, "interband_onset_eV": null, "reflectance_percent": {"450 nm": 48, "550 nm": 49, "633 nm": 46, "650 nm": 47}, "permittivity_at_633_nm": {"ε1": 7.9, "ε2": 18}, "dip_in_reflectance": {"wavelength_nm": 620, "reflectance_percent": 46}, "interband_ε2": {"0.5 eV": 35, "0.75 eV": 36, "1 eV": 32, "1.25 eV": 30, "1.5 eV": 26, "2 eV": 17, "3 eV": 18, "5 eV": 13}, "colour_CIELAB": {"L*": 75, "a*": -3, "b*": 0, "C*": 3}, "sunlight_absorbed_by_an_opaque_piece_percent": 46, "daylight_through_a_10_nm_film_percent": 22, "width_of_hyperbolic_range_eV": 0.0, "absorption_of_a_small_sphere_in_water_um2_per_um3": {"400 to 700 nm": 11, "700 to 1350 nm": 5.1}, "mean_interband_ε2_from_800_to_2500_nm": 32}, "structure": {"cell": {"a": 3.271, "c": 24.327}, "sites": [["Ta", "4e", 0, 0, 0.1567], ["Ta", "4f", "1/3", "2/3", 0.0526], ["Sn", "2c", "1/3", "2/3", 0.25], ["B", "2a", 0, 0, 0], ["B", "4f", "1/3", "2/3", 0.6083]], "relaxed_in": "r²SCAN", "starting_structure": "a calculated one from the Open Quantum Materials Database"}, "ground_state": {"method": "r²SCAN", "program": "dft", "energy_above_hull_meV_per_atom": 102, "magnetic_order": "none"}, "notes_on_the_results": {"notes": ["The free electrons' plasma energy is 3.85 eV (4.2 across c and 3.1 along c). The plasmon is given for light polarised across c, where the crystal conducts best. That polarisation's ε₁ first rises through zero at 0.83 eV, but with an ε₂ of 28 that is too damped to count as a plasmon. The lowest zero that is sharp, or has little loss, is the plasmon at 20.66 eV.", "Up to 8 eV, the mean ε₂ of the transitions between bands has local peaks of 38 at 0.6 eV and 22 at 2.4 eV. For light polarised across c, the ε₂ of the transitions between bands is already over 1 at 0.3 eV, the lowest energy that is looked at, so no onset is given. A clear window, in which it stays under 1 just above the plasmon, is looked for only where the plasmon lies under 5 eV.", "At 633 nm, depending on the polarisation, it reflects 45% across c and 50% along c, a contrast of 5 points.", "The absorption of a small sphere of it in water has no strong, clear peak between 0.5 and 5 eV, but rises to 40 μm² per μm³ by 5 eV. The sphere's plasmon needs ε₁ near −3.5 and a small ε₂.", "From 4.34 eV to 4.91 eV, ε₁ is negative for one polarisation and positive for another, and that is the widest of several such stretches. But to count as hyperbolic it has to be larger in size than ε₂ in both, and no such range is 0.05 eV wide. Within that stretch it comes nearest at 4.80 eV, where ε is −0.67 + 12i across c and 1.2 + 15i along c."]}, "run_times": {"this_property": ["r²SCAN single point with independent-particle optics (16 atoms, 338 k-points, 186 bands, k·p interpolation between the k-points): 4.3 min on 4 vCPUs (Intel Xeon)."]}}